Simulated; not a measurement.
{"formula": "TlCdHfF7", "space_group": "Cmcm", "property": "orbital make-up of the electronic states", "method": {"name": "r²SCAN, with Löwdin's projections of the states", "program": "our DFT code", "known_error": "In our tests on 61 crystals, our DFT code and VASP agreed within 0.05 eV on a centre and 1 point on a share nine times in ten, but another choice of orbitals often changes a share by 10 to 60% of itself, and typically moves a centre by 0.1 eV, or by 0.3 for an early metal's d and 0.7 for a metal's p."}, "notes": ["Our DFT code projects the states on free atoms' orbitals, made orthogonal by Löwdin's method, and our own script averages over energy, so counts and shares are approximate.", "A shell's centre is the mean energy of the middle 80% of its filled states, over all its element's atoms, and its marks are the means around their 10% and 90% points. Its count includes its share of the bonds, so a formally empty shell has one too.", "What a shell has below the lowest energy that is counted, as in the 2s bands of N, O and F, is left out, so its count can be short.", "In our tests against measurement (in arXiv:1505.05245 and arXiv:2007.11150), r²SCAN put the d states of Zn and Cd 1.6 to 3.2 eV too high.", "Energies are from the valence-band top, and states are counted down to −12 eV, or −17 for Tl 6s and Cd 4d. A shell may have gaps between its marks, so its centre is a mean and needn't be a level. Weight in a distant band can pull a mark far out, and the centre too.", "The shares of the highest filled and the lowest empty state are means over any states that are degenerate with them. Those within 0.3 eV can differ, since a flatter band nearby can outweigh that state.", "The rest of the states lies in shells that aren't named, such as most elements' outer s, or in no orbital, as between the atoms. Most metals' empty p shells aren't projected on, so their neighbours' counts and shares take in part of that weight.", "These states are calculated without spin–orbit coupling, which would split Hf 5d and Tl 6p.", "The remaining notes are on the crystal's structure and ground state.", "The gap of a halide in r²SCAN is typically 25 to 35% too narrow, by our tests.", "With spin–orbit coupling a gap in r²SCAN is usually too narrow, so it needn't be nearer the real one than the gap without."], "values": {"filled_shells": {"Tl 6s": {"electrons_per_atom": 1.9, "centre_eV": -1.2, "lower_mark_eV": -3.7, "upper_mark_eV": -0.1}, "Tl 6p": {"electrons_per_atom": 0.3, "centre_eV": -2.53, "lower_mark_eV": -4.1, "upper_mark_eV": -1.4}, "Cd 4d": {"electrons_per_atom": 10.0, "centre_eV": -4.97, "lower_mark_eV": -5.7, "upper_mark_eV": -2.2}, "Hf 5d": {"electrons_per_atom": 1.4, "centre_eV": -3.42, "lower_mark_eV": -4.9, "upper_mark_eV": -2.3}, "F 2p": {"electrons_per_atom": 5.6, "centre_eV": -2.38, "lower_mark_eV": -4.3, "upper_mark_eV": -1.0}}, "shares_within_0.3_eV_of_the_valence_band_top_percent": {"Tl 6s": 55, "F 2p": 43, "Cd 4d": 1, "the rest": 1}, "shares_within_0.3_eV_of_the_conduction_band_bottom_percent": {"Tl 6p": 58, "F 2p": 7, "Hf 5d": 2, "the rest": 33}, "shares_of_the_highest_filled_state_percent": {"Tl 6s": 54, "F 2p": 44, "Cd 4d": 1, "the rest": 1}, "shares_of_the_lowest_empty_state_percent": {"Tl 6p": 53, "F 2p": 6, "Hf 5d": 3, "the rest": 38}}, "structure": {"cell": {"a": 6.815, "b": 11.052, "c": 8.491}, "sites": [["Tl", "4a", 0, 0, 0], ["Cd", "4c", 0, 0.3082, 0.25], ["Hf", "4c", 0, 0.6932, 0.25], ["F", "4c", 0, 0.5101, 0.25], ["F", "8f", 0, 0.2967, 0.5141], ["F", "8g", 0.1767, 0.8489, 0.25], ["F", "8g", 0.2055, 0.1415, 0.25]], "relaxed_in": "r²SCAN", "starting_structure": "a calculated one from the Materials Project"}, "ground_state": {"method": "r²SCAN", "program": "our DFT code", "energy_above_hull_meV_per_atom": 0, "magnetic_order": "none"}, "run_times": {"this_property": ["Our DFT code, r²SCAN single point with density of states (20 atoms, 75 k-points, 700-point k-mesh for the density of states): 45 s on 16 vCPUs (Intel Xeon)."]}}